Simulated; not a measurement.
{"formula": "CuSeO4·5H2O", "space_group": "P-1", "property": "surface energy and band edges", "of": {"face": "(0 1 1)", "termination": "O (out of OH2), with 2 H (out of OH2) at 0.39 Å and H at 0.85 Å beneath it as cut"}, "method": {"name": "r²SCAN+rVV10 on a slab, with HSE06 for the band edges that are marked so", "program": "dft", "known_error": "Magnets with a gap are untested, and on ten faces of other crystals ionisation energies were on average 0.8 eV too low in r²SCAN and 0.4 eV off in HSE06, and up to 1.7 and 1.1 too low."}, "notes": ["The slab was started in the crystal's magnetic order, and no other was tried at the face.", "The band edges are the crystal's own, and leave out the face's states in the gap.", "Layers, chains or molecules can stay where the learned potential left them, with forces under the limit, so the outer atoms' moves are unsure.", "The moments are sizes, for each element's outermost atoms, however deep those lie. Each is within a sphere whose radius is about 0.4 of its atom's shortest bond, so a change in that bond at the face changes the value by that alone.", "The cut isn't flat, but goes round some atoms.", "The cut breaks only hydrogen bonds, 12.0 H···O (1.65 to 1.76 Å) per nm², for the two new faces together.", "The slab's atoms weren't shaken in DFT, so any distortion that orders the orbitals at the face may have been missed. In our tests with a U on six faces whose ions have a choice of orbitals, shaking lowered two surface energies, by 12 and 23%.", "The slab is bare and stoichiometric. A learned potential (PET-OMat) chose its cut and starting positions, from which r²SCAN+rVV10 relaxed it, with its middle held. A reconstruction may have been missed.", "The remaining notes are on the crystal's structure and ground state.", "Without a U, the gap in r²SCAN+rVV10 of a compound with moments on an open d shell can be several times too narrow.", "r²SCAN+rVV10 can choose the wrong magnetic order, or give one to a crystal that really has none."], "caution": "Some of these results are doubtful; see the notes after them.", "structure": {"cell": {"a": 6.063, "b": 6.101, "c": 10.633, "alpha": 77.19, "beta": 82, "gamma": 72.91}, "sites": [["Cu", "1a", 0, 0, 0], ["Cu", "1g", 0, 0.5, 0.5], ["H", "2i", 0.0762, 0.1883, 0.7041], ["H", "2i", 0.1281, 0.3024, 0.0851], ["H", "2i", 0.1475, 0.6377, 0.8886], ["H", "2i", 0.2279, 0.6067, 0.6477], ["H", "2i", 0.2273, 0.7802, 0.5116], ["H", "2i", 0.32, 0.1863, 0.8689], ["H", "2i", 0.3044, 0.9073, 0.3071], ["H", "2i", 0.3209, 0.177, 0.6245], ["H", "2i", 0.3412, 0.0871, 0.3805], ["H", "2i", 0.4182, 0.9032, 0.8891], ["Se", "2i", 0.3879, 0.5072, 0.2147], ["O", "2i", 0.0125, 0.727, 0.9366], ["O", "2i", 0.153, 0.2101, 0.6172], ["O", "2i", 0.1336, 0.6925, 0.5753], ["O", "2i", 0.2097, 0.7713, 0.1838], ["O", "2i", 0.2786, 0.0372, 0.889], ["O", "2i", 0.3346, 0.3821, 0.3648], ["O", "2i", 0.3439, 0.4657, 0.8004], ["O", "2i", 0.3729, 0.3437, 0.1134], ["O", "2i", 0.3762, 0.9187, 0.3813]], "relaxed_in": "r²SCAN+rVV10", "starting_structure": "a measured one from the Crystallography Open Database", "slab": {"atoms": 126, "thickness_A": 16.4, "surface_cell": {"a": 6.06, "b": 11.02, "gamma": 88.4}}}, "values": {"surface_energy_J_per_m2": 0.34, "ionisation_energy_eV": 6.55, "electron_affinity_eV": 4.93, "ionisation_energy_hse06_eV": 8.25, "electron_affinity_hse06_eV": 3.62, "gap_at_face_eV": 1.29, "filled_surface_states_above_valence_top_eV": 0.1, "empty_surface_states_below_conduction_bottom_eV": 0.22, "tensile_surface_stress_averaged_over_directions_N_per_m": 0.5, "outer_atoms_move_out_from_slab_middle_A": {"O": -0.22}, "moment_within_spheres_of_topmost_atoms_μB": {"Cu": 0.74}, "their_moment_within_spheres_in_the_crystal_μB": {"Cu": 0.76}}, "ground_state": {"method": "r²SCAN+rVV10", "program": "dft", "energy_above_hull_meV_per_atom": 0, "magnetic_order": "ferromagnetic", "kind_of_order_is_decided_in_this_method": false}, "notes_on_the_results": {"notes": ["Relaxing moves H atoms by up to 1.2 Å, so the values are of a face that has rearranged, and may no longer end as it was cut.", "The remaining notes are on the crystal's structure and ground state.", "The magnetic order is undecided, since the lowest states are too close to rank with confidence."]}, "run_times": {"this_property": ["The learned potential PET-OMat, first guess at the structure, which DFT may not use (42 atoms): 23 s on 4 vCPUs (AMD EPYC).", "The learned potential PET-OMat, screening and relaxations of candidate slabs, 4 runs: from 4.2 min (at most 96 atoms, 1 face) to 14 min (at most 200 atoms, 8 faces) on 16 vCPUs, summing to 41 min.", "r²SCAN+rVV10 relaxation in a fixed cell, 9 runs (spin-polarised, cell with vacuum): from 59 s (84 atoms, 6 k-points, 10 steps) to 3.8 min (168 atoms, 8 k-points, 9 steps) on 16 vCPUs, summing to 20 min.", "r²SCAN+rVV10 single point, 16 runs (spin-polarised): from 16 s (42 atoms, 48 k-points) to 2.8 min (210 atoms, 8 k-points, cell with vacuum) on 16 vCPUs, summing to 18 min.", "r²SCAN+rVV10 single point with band energies, 5 runs (spin-polarised): from 13 s (42 atoms, 24 k-points, bands at 1 k-point) to 4.2 min (210 atoms, 8 k-points, bands at 17 k-points, cell with vacuum) on 16 vCPUs, summing to 13 min.", "HSE06 single point with band energies (42 atoms, 24 k-points, bands at 6 k-points, spin-polarised): 61 s on 16 vCPUs (AMD EPYC).", "HSE06 single point, 4 runs (spin-polarised, cell with vacuum): from 1.9 min (126 atoms, 2 k-points) to 5.4 min (84 atoms, 6 k-points) on 16 vCPUs, summing to 12 min.", "Together these used 28 vCPU-hours.", "These runs were for 5 cuts of its faces together."]}}